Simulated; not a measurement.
{"formula": "La3AsTe2", "space_group": "C2/m", "property": "Bader charges", "method": {"name": "r²SCAN+rVV10, with Bader's analysis of the density", "program": "our DFT code", "known_error": "In our tests on over 100 crystals, our DFT code's and VASP's mean charges of an element differed by 0.01 e in the median, and by about 0.3 e at most, in perchlorates, where our DFT code's match a calculation with all the electrons."}, "notes": ["A Bader charge is not an oxidation state: in a salt it's usually smaller, and in an alloy it also counts how the atoms share the space.", "Our own script averages the atoms' charges, and gives any maximum of the density on a bond between two like atoms of a non-metal or metalloid to those atoms.", "Electrons between the atoms, as in an electride, count as an atom's unless the density has a maximum there.", "The values leave out spin–orbit coupling."], "structure": {"cell": {"a": 7.765, "b": 13.416, "c": 7.871, "beta": 109.08}, "sites": [["La", "4i", 0.2741, 0, 0.774], ["La", "8j", 0.2488, 0.3255, 0.7701], ["As", "4g", 0, 0.3325, 0], ["Te", "2a", 0, 0, 0], ["Te", "2d", 0, 0.5, 0.5], ["Te", "4h", 0, 0.1611, 0.5]], "relaxed_in": "r²SCAN+rVV10", "starting_structure": "a calculated one from the Alexandria database"}, "values": {"mean_charges_e": {"La": 1.55, "As": -1.86, "Te": -1.4}, "mean_basin_volumes_Å3": {"La": 24.2, "As": 36.1, "Te": 42.5}}, "ground_state": {"method": "r²SCAN+rVV10", "program": "our DFT code", "energy_above_hull_meV_per_atom": 0, "magnetic_order": "none"}, "run_times": {"this_property": ["Our DFT code, r²SCAN+rVV10 single point with Bader charges (12 atoms, 252 k-points): 26 s on 16 vCPUs (AMD EPYC)."]}}